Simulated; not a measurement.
{"series": "Ti adatoms on Rh(111), under strain", "what_changes": "the biaxial strain", "about": "These values are gathered from the members' own records, and the series may have further members that aren't given here. A pair of members is compared in the methods that have both. The methods disagree on it if two put it in opposite orders, each by more than any stated margin, and it's otherwise too close to tell if one is within that margin. Signs are counted likewise. A percentage is null where the mean size is within the margin. Agreement between methods doesn't show that they're right.", "quantities": [{"quantity": "barrier for hopping, in the easiest direction, in eV", "methods_and_checks": [{"for": ["3% of biaxial compression", "1.5% of biaxial compression", "1.5% of biaxial tension", "3% of biaxial tension"], "about": "Plane-wave PAW in the DFT code. Sites and paths were searched on a learned potential that was corrected to each member's first method, and were converged in every semilocal one, while any hybrid's values are single points. A barrier for hopping is the highest saddle on the lowest route that was found from the adatom's lowest site to a copy of it, less that site's energy. On flat faces, mostly of metals, r²SCAN+rVV10's barriers have a median error of 26% against 87 measurements, which misses our mark of 20%. No strained, capped, alloyed or partly covered metal was among them."}, {"for": ["no strain"], "about": "Plane-wave PAW in the DFT code. Sites and paths were searched on a learned potential that was corrected to each member's first method, and were converged in every semilocal one, while any hybrid's values are single points. A barrier for hopping is the highest saddle on the lowest route that was found from the adatom's lowest site to a copy of it, less that site's energy. On flat faces, mostly of metals, r²SCAN+rVV10's barriers have a median error of 26% against 87 measurements, which misses our mark of 20%."}], "members": [{"member": "3% of biaxial compression", "note": "Its own record lists a doubt.", "PBEsol": 0.263, "r²SCAN+rVV10": 0.27, "RPBE": 0.246}, {"member": "1.5% of biaxial compression", "note": "Its own record lists a doubt.", "PBEsol": 0.293, "r²SCAN+rVV10": 0.295, "RPBE": 0.268}, {"member": "no strain", "note": "Its own record lists a doubt.", "PBEsol": 0.313, "r²SCAN+rVV10": 0.312, "RPBE": 0.282}, {"member": "1.5% of biaxial tension", "note": "Its own record lists a doubt.", "PBEsol": 0.319, "r²SCAN+rVV10": 0.319, "RPBE": 0.287}, {"member": "3% of biaxial tension", "note": "Its own record lists a doubt.", "PBEsol": 0.312, "r²SCAN+rVV10": 0.314, "RPBE": 0.281}], "agreement": {"margin": 0.02, "all methods": {"on_each_member's_sign": {"agree": 5, "disagree": 0}, "on_each_pair's_order": {"agree": 4, "disagree": 0, "too_close_to_tell": 6}}, "r²SCAN+rVV10 against PBEsol": {"on_each_member's_sign": {"agree": 5, "disagree": 0}, "on_each_pair's_order": {"agree": 5, "disagree": 0, "too_close_to_tell": 5}, "mean_difference": 0.002, "mean_absolute_difference_as_percent_of_the_mean_size": 0.8, "mean_absolute_difference_in_changes_between_members_as_percent_of_their_mean_size": 13.6}, "RPBE against PBEsol": {"on_each_member's_sign": {"agree": 5, "disagree": 0}, "on_each_pair's_order": {"agree": 4, "disagree": 0, "too_close_to_tell": 6}, "mean_difference": -0.0272, "mean_absolute_difference_as_percent_of_the_mean_size": 9.1, "mean_absolute_difference_in_changes_between_members_as_percent_of_their_mean_size": 27.3}}}, {"quantity": "adsorption energy, in eV", "methods_and_checks": ["Plane-wave PAW in the DFT code. Sites and paths were searched on a learned potential that was corrected to each member's first method, and were converged in every semilocal one, while any hybrid's values are single points. An adsorption energy is from the clean slab and the free atom, and is negative where the atom binds. Against 26 measured adsorption energies of metal atoms, nearly all on metals, r²SCAN+rVV10's median error is 26% (0.53 eV; always guessing the measured median gives 15%), and it binds too strongly in 21. That misses our mark of 10%."], "members": [{"member": "3% of biaxial compression", "note": "Its own record lists a doubt.", "PBEsol": -6.895, "r²SCAN+rVV10": -6.062, "RPBE": -5.792}, {"member": "1.5% of biaxial compression", "note": "Its own record lists a doubt.", "PBEsol": -6.99, "r²SCAN+rVV10": -6.126, "RPBE": -5.848}, {"member": "no strain", "note": "Its own record lists a doubt.", "PBEsol": -7.087, "r²SCAN+rVV10": -6.196, "RPBE": -5.911}, {"member": "1.5% of biaxial tension", "note": "Its own record lists a doubt.", "PBEsol": -7.185, "r²SCAN+rVV10": -6.273, "RPBE": -5.992}, {"member": "3% of biaxial tension", "note": "Its own record lists a doubt.", "PBEsol": -7.293, "r²SCAN+rVV10": -6.344, "RPBE": -6.089}], "agreement": {"margin": 0.02, "all methods": {"on_each_member's_sign": {"agree": 5, "disagree": 0}, "on_each_pair's_order": {"agree": 10, "disagree": 0}}, "r²SCAN+rVV10 against PBEsol": {"on_each_member's_sign": {"agree": 5, "disagree": 0}, "on_each_pair's_order": {"agree": 10, "disagree": 0}, "mean_difference": 0.89, "mean_absolute_difference_as_percent_of_the_mean_size": 12.6, "mean_absolute_difference_in_changes_between_members_as_percent_of_their_mean_size": 28.3}, "RPBE against PBEsol": {"on_each_member's_sign": {"agree": 5, "disagree": 0}, "on_each_pair's_order": {"agree": 10, "disagree": 0}, "mean_difference": 1.16, "mean_absolute_difference_as_percent_of_the_mean_size": 16.4, "mean_absolute_difference_in_changes_between_members_as_percent_of_their_mean_size": 25.5}}}]}